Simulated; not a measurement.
{"formula": "Y2NiPdO6", "space_group": "P2_1/c", "property": "refractive index and optical absorption", "method": {"name": "r²SCAN+U by independent particles, moved to HSE06's gap, without excitons, local fields, phonons or spin–orbit coupling", "program": "dft", "known_error": "We have no test on magnets, and in our tests on 54 other crystals with direct gaps over 1.2 eV, it missed the refractive index measured below the gap by 3% on average."}, "notes": ["In a magnet one shift for all transitions is crude, and those within an ion's own shell, which colour many such crystals, are missing.", "The onsets share the error of HSE06's gap. In our tests on 44 magnetic insulators of 3d metals, HSE06 missed the measured gap, mostly an edge of absorption, by 0.7 eV on average, and was usually too wide.", "The remaining notes are on the crystal's structure and ground state.", "In our tests on oxides of divalent Mn or Ni, the gap in r²SCAN with a U was mostly too narrow, by up to 1.8 eV.", "r²SCAN+U can choose the wrong magnetic order, or give one to a crystal that really has none."], "structure": {"cell": {"a": 5.266, "b": 5.668, "c": 9.22, "beta": 124.71}, "sites": [["Y", "4e", 0.2261, 0.0774, 0.7492], ["Ni", "2a", 0, 0, 0], ["Pd", "2d", 0.5, 0, 0.5], ["O", "4e", 0.1304, 0.1909, 0.442], ["O", "4e", 0.2568, 0.6972, 0.4399], ["O", "4e", 0.371, 0.044, 0.2512]], "relaxed_in": "r²SCAN+U (U = 2.4 eV on Ni)", "starting_structure": "a calculated one from the Alexandria database"}, "values": {"refractive_index_at_long_wavelengths": 2.44, "electronic_permittivity": 5.95, "refractive_index_at_589_nm": 2.62, "refractive_index_at_589_nm_by_polarisation": {"nearly perpendicular to the ab plane": 2.58, "at 7° from a": 2.6, "along b": 2.67}, "birefringence_at_long_wavelengths": 0.069, "birefringence_at_589_nm": 0.088, "abbe_number": 8.9, "onset_of_direct_absorption_at_1_per_μm_eV": 3.11, "onset_above_band_gap_eV": 0.2, "onset_of_direct_absorption_at_10_per_μm_eV": 3.23, "direct_absorption_at_589_nm_per_μm": 0, "efficiency_of_an_ideal_solar_cell_0.5_μm_thick_by_direct_absorption_percent": 3.2}, "ground_state": {"method": "r²SCAN+U", "program": "dft", "energy_above_hull_meV_per_atom": 4, "magnetic_order": "antiferromagnetic"}, "notes_on_the_results": {"notes": ["Every transition is moved up by 1.14 eV, which makes the least direct gap 3.04 eV, as in HSE06. The band gap in HSE06 is 2.91 eV, and without phonons nothing is absorbed between the two.", "The transition across r²SCAN+U's least direct gap is forbidden or nearly so: its Kane energy 2|p|²/m is under 0.01 eV. The first transition at that point whose mean Kane energy is 1 eV or more lies 1.56 eV higher.", "The polarisations' onsets lie close together: their spread, from where one reaches 1 per μm to where all do, is 0.06 eV.", "Up to 10 eV, the mean ε₂, smoothed, has a peak of 8.1 at 3.7 eV.", "Sunlight (AM1.5G) offers 2.4 mA/cm² above the band gap of 2.91 eV, of which a film 500 nm thick on a mirror, with no reflection at its front, absorbs 1.4 by direct transitions. With only the radiative loss of a perfect absorber with that gap, a film's efficiency would be 3.2%."]}, "run_times": {"this_property": ["HSE06 single point with band energies (40 atoms, 18 k-points, bands at 7 k-points, spin-polarised): 2.0 min on 32 vCPUs (AMD EPYC).", "r²SCAN+U single point with independent-particle optics, 2 runs (40 atoms, 96 k-points, spin-polarised): 1.7 min (1 k-point for the optics, 134 empty bands) and 1.7 h (185 empty bands) on 16 vCPUs (AMD EPYC).", "Together these used 29 vCPU-hours."]}}